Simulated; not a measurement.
{"film": "Ru", "face": "Ru(0001)", "precursor": "Ru(EtCp)2", "co_reactants": ["N2O"], "abbreviations": {"EtCpH": "1-ethylcyclopentadiene, C7H10", "EtCp": "ethylcyclopentadienyl, C7H9"}, "about": "A calculated cycle of thermal atomic layer deposition (ALD), in growth on one face of the film itself, so it says nothing of nucleation on another material. Its values are calculated, and use a measurement only where they say so. The precursor and the process may never have been tried, and volatility wasn't calculated. * marks an adsorbed species, (g) a gas and (s) a solid. Formulas show which atoms are joined, and no multiple bonds.", "caveat": "In rev-vdW-DF2's tests of this slab with Cl, CO and an adatom, a finer k-mesh than the energies' moved an energy of adsorption by up to 0.01 eV (0.5%), a wider cell (where the site was the same) by 0.01 eV (0.6%), and more held layers by 0.07 eV (3.3%), where the percentages are of those energies' mean size.", "series": ["Thermal ALD on Ru(0001) with N2O, in which the metal's precursor changes", "Thermal ALD on Ru(0001) from Ru(EtCp)2, in which the co-reactant changes", "Thermal ALD from Ru(EtCp)2 and N2O, in which the film or its face changes"], "conditions": "Ru(EtCp)2 at 10 Pa for 2 s, then N2O at 100 Pa for 10 s, each followed by 5 s in vacuum.", "method": {"slab": "The slab was cut from the crystal at rev-vdW-DF2's lattice (a = 2.711, c = 4.276 Å), and is 6.4 Å thick, with its lowest 50% of atoms held.", "dft": "Plane-wave PAW DFT in our DFT code. Each adsorbed fragment and each step was calculated alone on a slab about 11 to 14 Å wide. Learned potentials proposed poses and paths, and rev-vdW-DF2 gave the structures and the adsorbates' harmonic vibrations. r²SCAN+rVV10, optB88-vdW and RPBE are single points on those. optB88-vdW is close kin to rev-vdW-DF2, so their agreement shows little. RPBE has no dispersion, and can leave a molecule unbound on those structures, which acts as a false barrier to its landing, so its kinetics means little for bulky precursors.", "network": "The steps were listed by rule: the loss of each ligand, the scissions of small fragments, chosen transfers of H and of ligands, and the ways to volatile products. A step outside that list may be faster. A metal complex or silane that any of our cycles doses is taken only in the pose in which it lands, even where a step makes it on the face. Some have a form that is lower by 0.2 to about 2 eV, so such a step can be far too slow. A larger ligand breaks down only by the one or two routes that a rough search with the learned potential PET-MAD found easiest, and takes H in one order. That choice matters: for one Ru precursor, adding other cycles' carbon fragments cut the growth 7 to 600 times, and the precursor's own deposition thousands of times.", "rates": "Harmonic transition-state theory, on the adsorbates' own modes less a saddle's lowest, with those under 50 cm⁻¹ raised to that, and ideal gases with their full entropy. There's no tunnelling, and equivalent paths count once. Diffusion and a molecule's landing in its adsorbed state are assumed to have no barrier. An atom joins or leaves a solid, with no barrier, as a bare adatom. On a flat face a lone one usually lies well above the solid, so the last ligand may leave more easily at a real step or island. A metal atom can also do so with one of the face's O, as at a kink, and in a further run with one halogen. Either can give etching, which may or may not be real. Where DFT's layers of a compound film's own elements, or of Al or Zn, gather into islands, atoms also pass straight between those and the solids, which can speed etching as well as growth, though a step's values are a lone adatom's. Other atoms first have to leave theirs.", "simulation": "Our own mean-field rate equations, with 15 sites a nm² and nothing fitted to measurements, ran from the clean face for up to 100 cycles. Residues can go on building up for thousands, so even a growth that isn't marked as still changing may later fall, or stop. By-products never return, one with a metal, Si or B but no C or H leaves no faster than its vapour pressure in that functional allows (where it isn't also a reactant, and the calculated solids and 100 Pa of O2 can make it up; RPBE's is often many powers of ten above the others', and can give false etching), and the face keeps its structure. In a cycle, residues stay on top and block the face, and a solid that their chemical potentials favour is only noted. The precursor was also run by itself, on the steps that all its cycles on this face share, and once more with its metal's carbides, nitrides, oxides and phosphides free to grow and one atomic layer of the film within reach. Any carbon of its own can also become graphite, with no barrier, in a third such run, and in no other. In those three its own O, and its N except on a nitride, are crowded as its other fragments are. No other solid has a surface of its own, so the model can miss the growth of an oxide that ends a real window. The cycles ended sooner only where they repeated exactly, or were very slow to integrate. Any others are marked as still changing if their deposit varied by over 5% plus 0.005 atoms a nm² in the last 30, unless they swing. A swing's mean can depend on the time steps. Bare foreign adatoms that are under 1e-20 a site name no solid, unless the face also holds islands of them, or bare carbon chains.", "crowding": "A fragment's binding weakens as in DFT's layers of it, or of one with the same two or more atoms other than H, and steeply beyond the densest, which a small cell can make too sharp for a large ligand. Any other, and NH3, is raised by the layer's spreading pressure times its van der Waals footprint, and if it's volatile by at most its binding. Any attraction in DFT's layers is left out, unless single atoms gather into islands. A gas with a calculated vapour pressure counts as volatile above 1e-4 Pa, a sharp switch that can itself start or stop the growth. Only this cycle's own layers lend their curves, so another cycle on this face may crowd the same fragment differently. A molecule that may lie on top of the layer takes almost no room, so one that evaporates slowly can pile up past a layer. A metal complex's saddle is raised as its reactants are, and any other by the mean of its two sides. There are no hydrogen bonds between unlike species, so NH3 and H2O are hindered too much. In 5678 of our rev-vdW-DF2 calculations of a fragment or a saddle in a layer of another, made after this rule was chosen, the mean rise was 0.52 eV, and 0.80 eV by this rule, whose mean error was 0.50 eV (77% of the rises' mean size). 40% of those layers were of O, CO, Cl or F, and 75% on pure metals. A full layer can jam, since a step's products need their whole size in it, which can give a false lack of growth. Growth can be very sensitive to those sizes: making one residue 7% smaller cut one cycle's a hundredfold, and giving fragments that differ only in H their own sizes, in place of one, moved some onsets by over 200 K, in several functionals alike. The model also assumes that H crowds only H, that bare metal atoms crowd only each other, that a co-reactant's own O, N, halogen, Si, B, Al or Zn species crowd only each other (but for O beside a halide or oxide precursor), and that all the rest crowd each other. In DFT's layers those groups do crowd each other. The assumption stands in for a real layer's defects and for reactions on top of it, so the groups' amounts can add up to more than a real face holds. One further run has a single group. Where a layer was calculated in two cells, and its lone fragment binds more strongly in the wider one than in the narrower, that gain is left out, as is any smaller repulsion."}, "checks_against_measurements": ["This model missed our pass mark against published processes (70% of each outcome right, and temperatures within 50 K, better than guessing their median and 75% in order). So did an earlier version, whose cases guided its changes. It ran at its own doses, on flat faces, and is fitted to no case, but wasn't built blind to any. Growth counted, self-limited or not, at any temperature that the paper tried, unless one foreign solid stayed favoured. The figures are rev-vdW-DF2's. Its new cases are too few for a pass. Of 6 processes that grew the metal, it grew it in 3, but all of those are just old cases with one more dose. In 6 that grew an oxide or a nitride, it grew no metal, but nothing else either. For 7 precursors, its temperatures of decomposition were a mean 219 K from the published ones (42% of the absolute temperature; +162 K with its sign), or 120 K (23%; +40 K) if their carbon can become graphite, against 85 K for guessing their median. Many of the published ones are only upper bounds, and one is disputed. On the old cases, which are no test of the changes, it grew the metal in 19 of the 24 that did (RPBE in 4, and rev-vdW-DF2 in 2 if every adsorbate crowds every other), and wrongly in 3 of the 11 that didn't. It was off by 78 K (16%; +58 K) in 18 lowest reported temperatures of growth, against 47 K for guessing, and by 267 K (50%; +255 K) in 8 of decomposition, or 126 K (24%; +37 K) with graphite, against 86 K. Temperatures outside 50 to 650 °C count as those ends, and without graphite 9 of the 15 precursors didn't decompose below 650 °C. Most of the processes that grew the metal burn the ligands of Ru, Rh or Ir, and none confirms the model's growth from a chloride, or of a silicide or an aluminide.", "Against the tabulated enthalpies of 26 whole reactions of 12 precursors (halides, carbonyls and RuO₄), for each molecule of precursor, the mean absolute error was 1.57 eV (47% of the mean size) in rev-vdW-DF2, 1.59 (47%) in r²SCAN+rVV10, 1.94 (57%) in optB88-vdW and 1.76 (52%) in RPBE. Every one was too far uphill in every method, so the methods' spread doesn't show this error. VASP repeated three of them in all but RPBE, and was a further 0.05 to 0.36 eV uphill (2% to 13% of the error). In rev-vdW-DF2, 93 differences between them of over 0.3 eV (5.1 on average) were 15% off, and 95% had the right sign. So rev-vdW-DF2 missed our pass mark (0.5 eV and 15%). For 3 that burn two precursors' ligands, the mean absolute error was 5.53 eV (8.9% of the mean size) in rev-vdW-DF2, 4.46 (7.1%) in r²SCAN+rVV10, 5.67 (9.1%) in optB88-vdW and 4.88 (7.8%) in RPBE. So rev-vdW-DF2 missed our pass mark (the same).", "Against 15 barriers of small molecules on Ru, Rh, Ir and NiAl, derived from measurements (three are those of functionals that match molecular beams, one of them RPBE), the mean absolute error was 0.41 eV (46% of the mean size) in rev-vdW-DF2, 0.50 (55%) in r²SCAN+rVV10, 0.35 (39%) in optB88-vdW and 0.16 (18%) in RPBE. On average rev-vdW-DF2 put the 7 from the gas 0.56 eV (77%) too low, the 5 splittings on the surface 0.29 eV (31%) too low and the 3 recombinations 0.28 eV (22%) too high. In rev-vdW-DF2, 29 differences between them of over 0.2 eV (0.87 on average) were 58% off, and 86% had the right sign. So rev-vdW-DF2 missed our pass mark (0.2 eV and 25%, with differences under 50% off and 85% right in sign). RPBE met it. Trends between faces are barely tested. No measured case had a halogen, a precursor or a large ligand, or was on Mo or a silicide.", "Against 9 binding energies of H, O and small molecules on Ru, Rh and Ir, derived from measurements, the mean absolute error was 0.33 eV (29% of the mean size) in rev-vdW-DF2, 0.49 (43%) in r²SCAN+rVV10, 0.33 (29%) in optB88-vdW and 0.29 (25%) in RPBE. In rev-vdW-DF2, all of them were too strong. RPBE's error is mostly that of NH₃ and two alkanes, which it binds too weakly or not at all. In rev-vdW-DF2, 7 differences between them of over 0.2 eV (0.61 on average) were 25% off, and 100% had the right sign. So rev-vdW-DF2 missed our pass mark (0.2 eV and 25%, with differences under 50% off and 85% right in sign). Trends between faces are barely tested. No measured case had a halogen, a precursor or a large ligand, or was on Mo or a compound."], "this_network": {"fragments": 98, "steps": {"with a saddle": 160, "with no saddle on their lowest proposed path": 4, "with an estimated top": 3}, "layers": 17}, "how_steps_are_given": "Each functional's list is the reaction energy and the barrier (electronic, in eV), and log10 of the rate constant per second at 200, 300 and 400 °C. All are for the bare face, and count from reactants that lie apart, so crowding changes them. A rate is the constant times each reactant's coverage, and a landing's is for one site at its dose's pressure. The bonds and the prefactor are rev-vdW-DF2's, and the prefactor goes with the electronic barrier at 300 °C. The lists of fastest steps rank only scissions, chosen transfers and desorption, and not additions or most other reverse steps, which may be faster.", "cycle": {"simulation": "rev-vdW-DF2's at 375 °C", "outcome": "self-limited growth", "its last cycle's balance for each Ru atom, to two figures, without traces but with side reactions, which an endless supply of gas can make huge": "Ru(EtCp)2(g) + 26 N2O(g) → Ru(s) + 12 CO2(g) + 0.33 HCN(g) + 1.5 CO(g) + 8.7 H2(g) + 26 N2(g) + 0.33 NO(g) + 0.17 H2O(g)", "route": "One closed route along that cycle's net flows, for one unit of Ru. Others run beside it, so its net reaction needn't be the balance.", "net": {"reaction": "Ru(EtCp)2(g) + 28 N2O(g) → Ru(s) + 14 CO2(g) + 9 H2(g) + 28 N2(g)", "electronic energy, and free energy at 200, 300 and 400 °C with each gas at 1 bar, in eV": {"rev-vdW-DF2": [-62.01, -79.6, -82.67, -85.81], "r²SCAN+rVV10": [-64.43, -82.02, -85.09, -88.23], "optB88-vdW": [-64.83, -82.42, -85.49, -88.63], "RPBE": [-64.88, -82.47, -85.54, -88.68]}, "agreement": "The functionals agree on the sign at 300 °C, where they differ by up to 2.87 eV, or 3% of its mean size.", "by_other_methods": {"about": "Enthalpy at 298 K, partly from measurement. The gases and the solid's free atoms are in each method, in Gaussians, with rev-vdW-DF2's vibrations. The atoms condense by their elements' measured enthalpies of sublimation (CRC Handbook, 2000), and a compound forms from its elements in rev-vdW-DF2. It has no spin–orbit coupling, whose lowering of a heavy atom would put deposition further downhill. No rate or simulation uses it. Against the tabulated enthalpies of 12 reductions of gaseous halides and oxides by H₂, the mean absolute error was 0.46 eV (20% of the mean size) in ωB97M-V, 0.55 (23%) in ωB97M(2) and 0.35 (15%) in CCSD(T). So ωB97M-V missed our pass mark (0.5 eV and 15%). On the 26 reactions by which the slabs' methods were checked, the mean absolute error was 0.72 eV (21% of the mean size) in ωB97M-V, 0.85 (25%) in ωB97M(2) and 0.32 (9.4%) in CCSD(T). On the 3 that burn ligands, the mean absolute error was 1.68 eV (2.7% of the mean size) in ωB97M-V, 1.68 (2.7%) in ωB97M(2) and 0.32 (2.1%) in CCSD(T) (on the 1 that gave a value). No scored case had Rh or Ir.", "enthalpy_at_25_°C_eV": {"CCSD(T)": -82.85, "ωB97M-V": -82.85, "ωB97M(2)": -81.47}}}, "doses": [{"dose": "Ru(EtCp)2", "sum": "Ru(EtCp)2(g) → Ru(s) + 2 CCHCHC* + 2 CCHC* + 6 H2(g)", "steps": [{"step": "Ru(EtCp)2(g) → Ru(EtCp)2*", "rev-vdW-DF2": [-1.45, 0.0, 3.7, 3.6, 3.6], "r²SCAN+rVV10": [-1.83, 0.0, 3.7, 3.6, 3.6], "optB88-vdW": [-1.45, 0.0, 3.7, 3.6, 3.6], "RPBE": [0.58, 0.58, -7.1, -5.9, -5.1]}, {"step": "Ru(EtCp)2* → Ru(cyclo[C(CHCH3)CHCHCHCH])(EtCp)* + H*", "rev-vdW-DF2": [-2.03, 0.39, 10.0, 10.5, 10.9], "r²SCAN+rVV10": [-2.22, 0.37, 10.3, 10.8, 11.1], "optB88-vdW": [-1.85, 0.52, 8.6, 9.4, 10.0], "RPBE": [-0.9, 0.7, 6.8, 7.9, 8.7], "bonds_at_the_saddle": "C–H 1.45 Å", "log10_prefactor": 14.0}, {"step": "Ru(cyclo[C(CHCH3)CHCHCHCH])(EtCp)* → Ru(EtCp)* + cyclo[C(CHCH3)CHCHCHCH]*", "rev-vdW-DF2": [-0.86, 0.1, 12.1, 12.3, 12.5], "r²SCAN+rVV10": [-0.89, 0.13, 11.8, 12.1, 12.3], "optB88-vdW": [-0.93, 0.07, 12.5, 12.7, 12.8], "RPBE": [-1.11, 0.18, 11.3, 11.6, 11.9], "bonds_at_the_saddle": "Ru–C 2.59 Å", "log10_prefactor": 13.2}, {"step": "Ru(EtCp)* → Ru(cyclo[C(CHCH3)CHCHCHCH])* + H*", "rev-vdW-DF2": [-0.16, 0.72, 6.3, 7.3, 8.1], "r²SCAN+rVV10": [-0.23, 0.71, 6.4, 7.4, 8.2], "optB88-vdW": [0.09, 0.83, 5.1, 6.3, 7.2], "RPBE": [0.87, 1.09, 2.3, 4.0, 5.3], "bonds_at_the_saddle": "C–H 1.62 Å", "log10_prefactor": 13.6}, {"step": "Ru(cyclo[C(CHCH3)CHCHCHCH])* → Ru* + cyclo[C(CHCH3)CHCHCHCH]*", "rev-vdW-DF2": [-0.47, 0.45, 7.8, 8.7, 9.4], "r²SCAN+rVV10": [-0.49, 0.44, 8.0, 8.9, 9.5], "optB88-vdW": [-0.51, 0.43, 8.1, 8.9, 9.6], "RPBE": [-0.56, 0.45, 7.9, 8.8, 9.4], "bonds_at_the_saddle": "Ru–C 2.54 Å", "log10_prefactor": 12.7}, {"step": "cyclo[C(CHCH3)CHCHCHCH]* → cyclo[C(CHCH2)CHCHCHCH]* + H*", "times": "2", "rev-vdW-DF2": [-0.41, 0.56, 8.0, 8.8, 9.4], "r²SCAN+rVV10": [-0.52, 0.54, 8.2, 9.0, 9.6], "optB88-vdW": [-0.26, 0.66, 6.9, 7.9, 8.7], "RPBE": [-0.18, 0.69, 6.5, 7.6, 8.4], "bonds_at_the_saddle": "C–H 1.38 Å", "log10_prefactor": 13.7}, {"step": "cyclo[C(CHCH2)CHCHCHCH]* → cyclo[C(CHCH)CHCHCHCH]* + H*", "times": "2", "rev-vdW-DF2": [-0.18, 0.42, 9.8, 10.3, 10.7], "r²SCAN+rVV10": [-0.22, 0.42, 9.8, 10.4, 10.8], "optB88-vdW": [-0.1, 0.49, 9.0, 9.7, 10.2], "RPBE": [-0.09, 0.5, 8.9, 9.6, 10.1], "bonds_at_the_saddle": "C–H 1.59 Å", "log10_prefactor": 14.0}, {"step": "cyclo[C(CHCH)CHCHCHCH]* → cyclo[C(CHC)CHCHCHCH]* + H*", "times": "2", "rev-vdW-DF2": [-0.24, 0.36, 10.5, 11.0, 11.4], "r²SCAN+rVV10": [-0.29, 0.35, 10.5, 11.0, 11.4], "optB88-vdW": [-0.18, 0.4, 10.0, 10.6, 11.0], "RPBE": [-0.21, 0.38, 10.2, 10.8, 11.2], "bonds_at_the_saddle": "C–H 1.61 Å", "log10_prefactor": 14.1}, {"step": "cyclo[C(CHC)CHCHCHCH]* → CHCHCHC(CH)CHC*", "times": "2", "rev-vdW-DF2": [0.29, 0.95, 3.1, 4.8, 6.0], "r²SCAN+rVV10": [0.22, 1.0, 2.5, 4.3, 5.5], "optB88-vdW": [0.44, 1.01, 2.5, 4.2, 5.5], "RPBE": [0.43, 1.0, 2.5, 4.3, 5.5], "bonds_at_the_saddle": "C–C 1.99 Å", "log10_prefactor": 13.1}, {"step": "CHCHCHC(CH)CHC* → CCHCHC(CH)CHC* + H*", "times": "2", "rev-vdW-DF2": [-0.34, 0.25, 11.5, 11.8, 12.1], "r²SCAN+rVV10": [-0.38, 0.25, 11.5, 11.8, 12.1], "optB88-vdW": [-0.31, 0.27, 11.2, 11.6, 11.9], "RPBE": [-0.33, 0.25, 11.4, 11.8, 12.0], "bonds_at_the_saddle": "C–H 1.60 Å", "log10_prefactor": 14.0}, {"step": "CCHCHC(CH)CHC* → CCHCHC(C)CHC* + H*", "times": "2", "rev-vdW-DF2": [-0.23, 0.34, 10.6, 11.2, 11.6], "r²SCAN+rVV10": [-0.27, 0.39, 10.1, 10.7, 11.2], "optB88-vdW": [-0.18, 0.29, 11.2, 11.6, 12.0], "RPBE": [-0.19, 0.18, 12.4, 12.6, 12.8], "bonds_at_the_saddle": "C–H 1.61 Å", "log10_prefactor": 14.2}, {"step": "CCHCHC(C)CHC* → CCHCHCCHC* + C*", "times": "2", "rev-vdW-DF2": [-0.17, 0.99, 3.0, 4.8, 6.1], "r²SCAN+rVV10": [-0.28, 1.05, 2.4, 4.3, 5.7], "optB88-vdW": [-0.17, 0.9, 4.0, 5.6, 6.8], "RPBE": [-0.19, 0.83, 4.7, 6.3, 7.3], "bonds_at_the_saddle": "C–C 2.16 Å", "log10_prefactor": 13.5}, {"step": "CCHCHCCHC* → CCHCHC* + CHC*", "times": "2", "rev-vdW-DF2": [-0.03, 1.11, 2.3, 4.3, 5.7], "r²SCAN+rVV10": [-0.11, 1.12, 2.2, 4.2, 5.6], "optB88-vdW": [0.01, 1.7, 3.8, 5.3], "RPBE": [-0.05, 1.13, 2.1, 4.1, 5.6], "bonds_at_the_saddle": "C–C 1.89 Å", "log10_prefactor": 14.0}, {"step": "CHC* + C* → CCHC*", "times": "2", "rev-vdW-DF2": [0.33, 1.23, 0.0, 2.3, 3.9], "r²SCAN+rVV10": [0.47, 1.34, -1.1, 1.4, 3.1], "optB88-vdW": [0.3, 1.25, -0.1, 2.2, 3.8], "RPBE": [0.27, 1.23, 0.1, 2.3, 3.9], "bonds_at_the_saddle": "C–C 1.90 Å", "log10_prefactor": 13.1}, {"step": "2 H* → H2*, with no saddle by assumption", "times": "6", "note": "Many starts of H2* fell apart as they relaxed on the learned potential PET-MAD, so the simulation lets it split and rejoin with no saddle, beside any path that has one. DFT didn't test that.", "reaction_energy_eV": {"rev-vdW-DF2": 0.71, "r²SCAN+rVV10": 0.77, "optB88-vdW": 0.67, "RPBE": 0.66}}, {"step": "H2* → H2(g)", "times": "6", "rev-vdW-DF2": [0.52, 0.52, 9.1, 9.9, 10.5], "r²SCAN+rVV10": [0.69, 0.69, 7.3, 8.5, 9.3], "optB88-vdW": [0.44, 0.44, 9.9, 10.6, 11.1], "RPBE": [0.28, 0.28, 11.6, 12.0, 12.3], "log10_prefactor": 14.5}, {"step": "Ru* → Ru(s)", "reaction_energy_eV": {"rev-vdW-DF2": -1.34, "r²SCAN+rVV10": -1.37, "optB88-vdW": -1.26, "RPBE": -1.24}}]}, {"dose": "N2O", "sum": "2 CCHCHC* + 28 N2O(g) + 2 CCHC* → 14 CO2(g) + 3 H2(g) + 28 N2(g)", "steps": [{"step": "CCHCHC* → CHCHC* + C*", "times": "2", "rev-vdW-DF2": [0.28, 1.3, -0.4, 1.9, 3.6], "r²SCAN+rVV10": [0.14, 1.3, -0.4, 2.0, 3.6], "optB88-vdW": [0.3, 1.33, -0.7, 1.7, 3.4], "RPBE": [0.34, 1.35, -1.0, 1.5, 3.2], "bonds_at_the_saddle": "C–C 2.00 Å", "log10_prefactor": 13.4}, {"step": "N2O(g) → N2O*", "times": "28", "rev-vdW-DF2": [-1.25, 0.0, 5.1, 5.0, 5.0], "r²SCAN+rVV10": [-1.47, 0.0, 5.1, 5.0, 5.0], "optB88-vdW": [-1.22, 0.0, 5.1, 5.0, 5.0], "RPBE": [-0.2, 0.0, 3.6, 3.3, 3.1]}, {"step": "CHCHC* → CCHC* + H*", "times": "2", "rev-vdW-DF2": [0.09, 0.65, 7.6, 8.6, 9.3], "r²SCAN+rVV10": [0.06, 0.66, 7.5, 8.5, 9.2], "optB88-vdW": [0.17, 0.73, 6.7, 7.9, 8.7], "RPBE": [0.14, 0.7, 7.0, 8.1, 8.9], "bonds_at_the_saddle": "C–H 1.67 Å", "log10_prefactor": 14.3}, {"step": "CCHC* → CHC* + C*", "times": "4", "rev-vdW-DF2": [-0.33, 0.91, 4.3, 5.9, 7.1], "r²SCAN+rVV10": [-0.47, 0.86, 4.7, 6.3, 7.4], "optB88-vdW": [-0.3, 0.95, 3.9, 5.6, 6.8], "RPBE": [-0.27, 0.96, 3.7, 5.5, 6.7], "bonds_at_the_saddle": "C–C 1.90 Å", "log10_prefactor": 13.9}, {"step": "N2O* → N2* + O*", "times": "28", "rev-vdW-DF2": [-2.83, 0.04, 12.1, 12.2, 12.2], "r²SCAN+rVV10": [-2.99, 0.02, 12.3, 12.3, 12.4], "optB88-vdW": [-2.95, 0.04, 12.1, 12.2, 12.2], "RPBE": [-3.04, 0.08, 11.7, 11.9, 12.0], "bonds_at_the_saddle": "N–O 1.43 Å", "log10_prefactor": 12.6}, {"step": "CHC* → CH* + C*", "times": "4", "rev-vdW-DF2": [-0.3, 1.04, 2.1, 3.9, 5.3], "r²SCAN+rVV10": [-0.41, 1.07, 1.8, 3.7, 5.1], "optB88-vdW": [-0.32, 1.03, 2.2, 4.0, 5.4], "RPBE": [-0.26, 1.05, 2.0, 3.9, 5.2], "bonds_at_the_saddle": "C–C 2.12 Å", "log10_prefactor": 13.1}, {"step": "N2* → N2(g)", "times": "28", "rev-vdW-DF2": [0.74, 0.74, 8.0, 9.2, 10.1], "r²SCAN+rVV10": [0.84, 0.84, 7.0, 8.4, 9.3], "optB88-vdW": [0.73, 0.73, 8.1, 9.3, 10.2], "RPBE": [0.31, 0.31, 12.6, 13.0, 13.1], "log10_prefactor": 15.8}, {"step": "CH* → C* + H*", "times": "4", "rev-vdW-DF2": [0.05, 0.84, 5.2, 6.6, 7.6], "r²SCAN+rVV10": [-0.04, 0.82, 5.4, 6.8, 7.8], "optB88-vdW": [0.11, 0.9, 4.6, 6.1, 7.2], "RPBE": [0.12, 0.9, 4.7, 6.2, 7.2], "bonds_at_the_saddle": "C–H 1.62 Å", "log10_prefactor": 14.1}, {"step": "C* + O* → CO*", "times": "14", "rev-vdW-DF2": [0.25, 2.28, -10.4, -6.1, -3.2], "r²SCAN+rVV10": [0.44, 2.51, -12.7, -8.1, -4.8], "optB88-vdW": [0.18, 2.3, -10.6, -6.3, -3.3], "RPBE": [-0.21, 2.21, -9.6, -5.5, -2.6], "bonds_at_the_saddle": "C–O 1.77 Å", "log10_prefactor": 13.9}, {"step": "CO* + O* → CO2*", "times": "14", "rev-vdW-DF2": [1.39, 1.67, -4.9, -1.8, 0.4], "r²SCAN+rVV10": [1.45, 1.85, -6.7, -3.3, -0.9], "optB88-vdW": [1.46, 1.68, -5.0, -1.9, 0.3], "RPBE": [1.5, 1.68, -4.9, -1.8, 0.3], "bonds_at_the_saddle": "O–C 1.69 Å", "log10_prefactor": 12.9}, {"step": "CO2* → CO2(g)", "times": "14", "rev-vdW-DF2": [0.5, 0.5, 10.9, 11.8, 12.4], "r²SCAN+rVV10": [0.74, 0.74, 8.3, 9.7, 10.6], "optB88-vdW": [0.45, 0.45, 11.4, 12.2, 12.8], "RPBE": [-0.37, 0.0, 13.0, 13.1, 13.1], "log10_prefactor": 16.2}, {"step": "2 H* → H2*, with no saddle by assumption", "times": "3", "values": "as above"}, {"step": "H2* → H2(g)", "times": "3", "values": "as above"}]}]}, "competing_reactions": {"fastest_steps_of_each_reactant_and_ligand": {"Ru(EtCp)2*": [{"step": "Ru(EtCp)2* → Ru(cyclo[C(CHCH3)CHCHCHCH])(EtCp)* + H*", "values": "as above"}, {"step": "Ru(EtCp)2* → Ru(EtCp)2(g)", "rev-vdW-DF2": [1.45, 1.45, 2.1, 4.8, 6.7], "r²SCAN+rVV10": [1.83, 1.83, -1.9, 1.5, 3.8], "optB88-vdW": [1.45, 1.45, 2.1, 4.8, 6.6], "RPBE": [-0.58, 0.0, 13.0, 13.1, 13.1], "log10_prefactor": 17.6}, {"step": "Ru(EtCp)2* + O* → Ru(EtCp)* + cyclo[C(CH2CH3)(O)CHCHCHCH]*", "note": "Its top isn't a converged saddle, but is held where a learned potential's was.", "rev-vdW-DF2": [-0.78, 1.4, 3.3, 4.7], "r²SCAN+rVV10": [-0.78, 1.21, 0.9, 2.9, 4.3], "optB88-vdW": [-0.78, 1.21, 1.0, 3.0, 4.4], "RPBE": [-0.3, 1.22, 0.8, 2.8, 4.3], "log10_prefactor": 13.6}], "N2O*": [{"step": "N2O* → NO* + N*", "rev-vdW-DF2": [-2.16, 0.07, 12.2, 12.3, 12.4], "r²SCAN+rVV10": [-2.24, 0.1, 11.9, 12.1, 12.2], "optB88-vdW": [-2.15, 0.07, 12.2, 12.4, 12.4], "RPBE": [-2.19, 0.05, 12.4, 12.5, 12.5], "bonds_at_the_saddle": "N–N 1.62 Å", "log10_prefactor": 12.9}, {"step": "N2O* → N2* + O*", "values": "as above"}, {"step": "N2O* → N2O(g)", "rev-vdW-DF2": [1.25, 1.25, 3.3, 5.6, 7.2], "r²SCAN+rVV10": [1.47, 1.47, 1.0, 3.7, 5.6], "optB88-vdW": [1.22, 1.22, 3.7, 5.9, 7.5], "RPBE": [0.2, 0.2, 13.0, 13.1, 13.1], "log10_prefactor": 16.6}], "(EtCp)*": [{"step": "(EtCp)* → cyclo[C(CHCH3)CHCHCHCH]* + H*", "rev-vdW-DF2": [-0.63, 0.17, 12.1, 12.3, 12.4], "r²SCAN+rVV10": [-0.68, 0.17, 12.1, 12.2, 12.4], "optB88-vdW": [-0.57, 0.24, 11.4, 11.7, 11.9], "RPBE": [-0.48, 0.24, 11.3, 11.6, 11.8], "bonds_at_the_saddle": "C–H 1.46 Å", "log10_prefactor": 13.7}, {"step": "(EtCp)* + O* → cyclo[C(CHCH3)CHCHCHCH]* + OH*", "rev-vdW-DF2": [0.1, 1.27, 0.6, 2.8, 4.3], "r²SCAN+rVV10": [0.13, 1.39, -0.7, 1.7, 3.4], "optB88-vdW": [0.13, 1.32, 0.1, 2.3, 3.9], "RPBE": [0.19, 1.34, -0.2, 2.1, 3.8], "bonds_at_the_saddle": "C–H 1.41 Å, H–O 1.35 Å", "log10_prefactor": 13.9}]}, "the_precursor_alone": {"about": "One dose and purge of the precursor on the clean face at 400 °C, in rev-vdW-DF2's simulation.", "gases_given_off_less_taken_up_per_nm2": {"H2(g)": 7.3, "Ru(EtCp)2(g)": -1.3}, "left_on_each_nm2": {"CCHCHC*": 2.7, "CCHCHC(C)CHC*": 0.63, "CCHC*": 0.59, "CCHCHCCHC*": 0.1}, "one_of_its_routes": "Ru(EtCp)2(g) → Ru(s) + 2 CCHCHC(C)CHC* + 6 H2(g)", "steps": [{"step": "Ru(EtCp)2(g) → Ru(EtCp)2*", "values": "as above"}, {"step": "Ru(EtCp)2* → Ru(cyclo[C(CHCH3)CHCHCHCH])(EtCp)* + H*", "values": "as above"}, {"step": "Ru(cyclo[C(CHCH3)CHCHCHCH])(EtCp)* → Ru(EtCp)* + cyclo[C(CHCH3)CHCHCHCH]*", "values": "as above"}, {"step": "Ru(EtCp)* → Ru(cyclo[C(CHCH3)CHCHCHCH])* + H*", "values": "as above"}, {"step": "Ru(cyclo[C(CHCH3)CHCHCHCH])* → Ru* + cyclo[C(CHCH3)CHCHCHCH]*", "values": "as above"}, {"step": "cyclo[C(CHCH3)CHCHCHCH]* → cyclo[C(CHCH2)CHCHCHCH]* + H*", "times": "2", "values": "as above"}, {"step": "cyclo[C(CHCH2)CHCHCHCH]* → cyclo[C(CHCH)CHCHCHCH]* + H*", "times": "2", "values": "as above"}, {"step": "cyclo[C(CHCH)CHCHCHCH]* → cyclo[C(CHC)CHCHCHCH]* + H*", "times": "2", "values": "as above"}, {"step": "cyclo[C(CHC)CHCHCHCH]* → CHCHCHC(CH)CHC*", "times": "2", "values": "as above"}, {"step": "CHCHCHC(CH)CHC* → CCHCHC(CH)CHC* + H*", "times": "2", "values": "as above"}, {"step": "CCHCHC(CH)CHC* → CCHCHC(C)CHC* + H*", "times": "2", "values": "as above"}, {"step": "2 H* → H2*, with no saddle by assumption", "times": "6", "values": "as above"}, {"step": "H2* → H2(g)", "times": "6", "values": "as above"}, {"step": "Ru* → Ru(s)", "values": "as above"}]}, "by_thermodynamics": {"about": "Each reactant's most favourable overall reaction by itself or with the film, whatever its rate, among the calculated solids and this network's gases, by rev-vdW-DF2's free energy at 300 °C.", "Ru(EtCp)2": {"reaction": "Ru(EtCp)2(g) → Ru(s) + 19/2 C(s) + 9/2 CH4(g)", "electronic energy, and free energy at 200, 300 and 400 °C with each gas at 1 bar, in eV": {"rev-vdW-DF2": [-4.77, -7.06, -7.48, -7.89], "r²SCAN+rVV10": [-4.83, -7.13, -7.55, -7.95], "optB88-vdW": [-4.96, -7.26, -7.68, -8.08], "RPBE": [-3.83, -6.12, -6.54, -6.95]}, "agreement": "The functionals agree on the sign at 300 °C, where they differ by up to 1.14 eV, or 16% of its mean size."}, "N2O": {"reaction": "1/2 Ru(s) + N2O(g) → 1/2 RuO2(s) + N2(g)", "electronic energy, and free energy at 200, 300 and 400 °C with each gas at 1 bar, in eV": {"rev-vdW-DF2": [-2.04, -1.99, -1.97, -1.95], "r²SCAN+rVV10": [-2.28, -2.23, -2.21, -2.2], "optB88-vdW": [-2.26, -2.21, -2.19, -2.17], "RPBE": [-1.65, -1.6, -1.58, -1.56]}, "agreement": "The functionals agree on the sign at 300 °C, where they differ by up to 0.63 eV, or 32% of its mean size."}}, "decomposition_in_the_gas": {"method": "Single points in Gaussian bases in our DFT code, on PBE0-D3(BJ) structures, for the single steps that a search with the learned potential OrbMol-v2 found likeliest. Saddles have transition-state theory's rates, and bonds that break without one a ceiling, from rejoining at every collision. The rates are for 10 Pa of the vapour in 100 Pa of N2, and are forward ones alone, so less is lost where the products rejoin. Surfaces, chains and routes of several steps aren't counted, and can be far faster. Against 5 measured rates of silanes' and aluminium alkyls' eliminations at high pressure, the rates were off by a mean factor of 18.1 in ωB97M-V, 19.8 in PBE0-D3(BJ) and 86.0 in r²SCAN-D4. As free-energy barriers, in ωB97M-V, 8 differences between them of over 0.2 eV (0.68 on average) were 29% off, and 100% had the right sign. So ωB97M-V missed our pass mark (tenfold, with differences under 50% off and 85% right in sign). No transition metal's rate was checked, nor the slowing at low pressure. These rates aren't in the simulation.", "Ru(EtCp)2": {"fastest_at_400_°C": "Ru(EtCp)2 → Ru(cyclo[C(CH2)CHCHCHCH])(EtCp) + CH3", "log10 of a ceiling on the calculated channels' forward rate per second at 200, 300 and 400 °C": {"ωB97M-V": [-18.3, -11.7, -7.0], "PBE0-D3(BJ)": [-16.8, -10.4, -5.9], "r²SCAN-D4": [-13.3, -7.5, -3.5], "ωB97M(2)": [-18.6, -11.9, -7.2], "CCSD(T)": [-17.8, -11.2, -6.6]}}, "N2O": {"fastest_at_400_°C": "N2O → N2 + O", "doubts": ["Some of these results are doubtful; see the notes after them."], "log10 of a ceiling on the calculated channels' forward rate per second at 200, 300 and 400 °C": {"ωB97M-V": [-8.2, -5.2, -3.2], "PBE0-D3(BJ)": [-12.3, -8.5, -5.9], "r²SCAN-D4": [-14.2, -10.2, -7.3], "ωB97M(2)": [-8.5, -5.5, -3.4], "CCSD(T)": [-7.4, -4.6, -2.6]}, "notes_on_the_results": {"doubts": ["The fastest channel, N2O → N2 + O, needs a change of spin, so its real rate may be lower by many powers of ten."]}}}}, "simulated_growth": {"about": "Simulated every 25 °C. Growth is the metal's atoms a nm² in the last cycle, and counts from 0.15. It's unlimited, as in chemical vapour deposition, if it's over 30 or if a dose of the precursor by itself still deposits over a quarter as much after 200 to 1,900 s of it, on the shared steps, which lack any traps or routes that this cycle's add. That deposit may then still be changing, by tenfold or more. What one reactant deposits otherwise is named at about that share, and etching is a net loss of the metal. Such rates assume an endless supply of gas. Self-limited growth needn't be saturated, since the cycle may clear the residues that stop a reactant by itself. A window is where growth is self-limited, the metal's share of the deposit is within 9 at.% of the film's, the precursor doesn't go on depositing with its residues, and no foreign solid is named. One is named only if it's favoured at the end of every dose (in unlimited growth, of the precursor's), among the elements and the incomplete set of compounds, nearly all binary, that were calculated. The face also has to hold over one atom a nm² of each of its foreign elements, even if only in whole ligands, so a solid may be favoured within a window too. Of several, the one that gains most for each of its atoms is named, though another may be more stable. Wherever growth passed those tests as self-limited, up to five cycles were also run with the precursor's dose 100 times as long, and likewise with that of any co-reactant with Al or Zn. The precursor's part of a deposit is its metal, and that co-reactant's is all the rest. Unless that part was then under 4.5 atoms a nm², or under 7.5 times the usual growth, whole runs followed with the dose 10 and 100 times as long, and one that swings gives its mean. A rise from one length to the next is steep if each usual dose's length adds over 0.15 atoms a nm², and over a quarter of the usual growth. Growth doesn't count as self-limited where that part passes 45 atoms a nm² (80 for the precursor on a metal, with a co-reactant of Si or B, or with one of Al or Zn where the precursor alone deposits under 0.15) with or after a steep rise, even if it then levels off. Where the hundredfold dose gave under 45, but over 13.5 and over 22.5 times the usual growth, a dose 1,000 times as long was run too, which counts only if its own rise is steep. All those runs start from the clean face, which a longer dose can poison sooner, so a rise can be missed. The amounts are given up to 400 °C, and not for the further runs. All four functionals put every checked deposition from a halide, a carbonyl or RuO4 too far uphill, by about half of its enthalpy's mean size, so a lack of growth, or etching, may be false even where they agree.", "doubt": "The precursor's carbon has no sink in the model's main runs, so any that stays shuts the face, and limits the growth by assumption. A lack of deposition by the precursor alone, or a window's upper end, is therefore no sign that it's stable. In the other limit, if its carbon can also become graphite with no barrier, which may be too easy, the precursor alone first goes on depositing at 250 °C in rev-vdW-DF2. Only bare C atoms and chains become graphite, so any other fragments can jam the face, and delay that by over 100 K. Whether rev-vdW-DF2 has a window rests on which adsorbates are assumed to crowd each other.", "rev-vdW-DF2": {"outcomes": {"50 to 275 °C": "no growth of Ru, with solid C favoured", "300 °C": "self-limited growth, with solid C favoured", "325 to 575 °C": "self-limited growth", "600 to 650 °C": "etching"}, "°C": [100, 150, 200, 250, 300, 350, 400], "Ru in a cycle": [0, 0, 0, 0, 0.93, 1.4, 1.6], "Ru from the precursor alone, with no sink for its carbon": [0, 0, 0, 0, 0, 0, 0], "Ru from the precursor alone, if its residues can form solids, and its carbon graphite, with no barrier": [0, 0, 0, 1.8, 3.1, 43, 700], "C left in broken ligands by its first dose": [18, 18, 18, 18, 18, 18, 18], "at_275_°C_where_the_cycles_give_no_growth": {"left_on_each_nm2": {"O*": 11, "CCHCHC*": 3.6, "C*": 0.53, "CCHC*": 0.08}, "most_limiting_step": "C* + O* → CO*, in the dose and purge of N2O. Its barrier on the bare face is 2.28 eV. Made ten times faster both ways, it raises the growth a few cycles later from 0.14 to 1.1, the most of 31 tried that pile up no residue. Over the last 20 of 200 more cycles the mean growth is 1.1 with that haste, and 0.14 without."}}, "r²SCAN+rVV10": {"outcomes": {"50 to 300 °C": "no growth of Ru, with solid C favoured", "325 °C": "self-limited growth, with solid C favoured", "350 to 650 °C": "self-limited growth"}, "°C": [100, 150, 200, 250, 300, 350, 400], "Ru in a cycle": [0, 0, 0, 0, 0.065, 1.3, 1.4], "Ru from the precursor alone, with no sink for its carbon": [0, 0, 0, 0, 0, 0, 0], "Ru from the precursor alone, if its residues can form solids, and its carbon graphite, with no barrier": [0, 0, 0, 1.6, 1.9, 4.8, 87], "C left in broken ligands by its first dose": [20, 19, 19, 19, 18, 18, 18], "at_300_°C_where_the_cycles_give_no_growth": {"left_on_each_nm2": {"O*": 13, "CCHCHC*": 3.9, "C*": 0.23, "CCHC*": 0.13}, "most_limiting_step": "C* + O* → CO*, in the dose and purge of N2O. Its barrier on the bare face is 2.51 eV. Made ten times faster both ways, it raises the growth a few cycles later from 0.065 to 0.53, the most of 28 tried that pile up no residue. Over the last 20 of 200 more cycles the mean growth is 0.53 with that haste, and 0.065 without."}}, "optB88-vdW": {"outcomes": {"50 to 275 °C": "no growth of Ru, with solid C favoured", "300 °C": "self-limited growth, with solid C favoured", "325 to 550 °C": "self-limited growth", "575 °C": "no growth of Ru", "600 to 650 °C": "etching"}, "°C": [100, 150, 200, 250, 300, 350, 400], "Ru in a cycle": [0, 0, 0, 0.023, 0.62, 1.4, 1.4], "Ru from the precursor alone, with no sink for its carbon": [0, 0, 0, 0, 0, 0, 0], "Ru from the precursor alone, if its residues can form solids, and its carbon graphite, with no barrier": [0, 0, 0, 1.9, 3.5, 43, 640], "C left in broken ligands by its first dose": [18, 18, 18, 18, 17, 17, 15], "at_275_°C_where_the_cycles_give_no_growth": {"left_on_each_nm2": {"O*": 11, "CCHCHC*": 3.6, "C*": 0.52, "CCHC*": 0.053}, "most_limiting_step": "C* + O* → CO*, in the dose and purge of N2O. Its barrier on the bare face is 2.30 eV. Made ten times faster both ways, it raises the growth a few cycles later from 0.13 to 0.81, the most of 38 tried that pile up no residue. Over the last 20 of 200 more cycles the mean growth is 0.81 with that haste, and 0.13 without."}}, "RPBE": {"outcomes": {"50 to 500 °C": "no growth of Ru", "525 to 650 °C": "etching"}, "°C": [100, 150, 200, 250, 300, 350, 400], "Ru in a cycle": [0, 0, 0, 0, 0, 0, -0.013], "Ru from the precursor alone, with no sink for its carbon": [0, 0, 0, 0, 0, 0, 0], "Ru from the precursor alone, if its residues can form solids, and its carbon graphite, with no barrier": [0, 0, 0, 0, 0, 0, 0], "C left in broken ligands by its first dose": [0, 0, 0, 0, 0, 0, 0], "at_400_°C_where_the_cycles_give_no_growth": {"left_on_each_nm2": {"O*": 8.9}}}, "rev-vdW-DF2, if every adsorbate crowds every other": {"50 to 100 °C": "no growth of Ru, with solid C favoured", "125 to 175 °C": "no growth of Ru, with solid RuO2 favoured", "200 to 400 °C": "no growth of Ru, with solid C favoured", "425 °C": "no growth of Ru, with solid RuO2 favoured", "450 °C": "self-limited growth, with solid C favoured", "475 °C": "no growth of Ru, with solid RuO2 favoured", "500 °C": "etching, with solid RuO2 favoured", "525 to 650 °C": "etching"}}, "one_simulated_cycle": {"about": "Cycle 6 of rev-vdW-DF2's simulation at 375 °C, on each nm². Only the largest amounts are given.", "doses": [{"dose": "Ru(EtCp)2", "gases_given_off_less_taken_up": {"H2(g)": 9.2, "CO2(g)": 2.8, "CO(g)": 1.8, "Ru(EtCp)2(g)": -1.5, "HCN(g)": 0.48, "H2O(g)": 0.17}, "left_after_its_purge": {"O*": 6.1, "CCHCHC*": 3.3, "CCHC*": 0.41, "C*": 0.35, "CCHCHC(C)CHC*": 0.14, "CCHCHCCHC*": 0.078}}, {"dose": "N2O", "gases_given_off_less_taken_up": {"N2O(g)": -39, "N2(g)": 39, "CO2(g)": 15, "H2(g)": 3.8, "NO(g)": 0.49, "CO(g)": 0.41, "H2O(g)": 0.084}, "left_after_its_purge": {"O*": 14, "CN*": 0.48}}]}, "simulated_window_up_to_400_°C": {"rev-vdW-DF2": "325 to 400 °C", "r²SCAN+rVV10": "350 to 400 °C", "optB88-vdW": "325 to 400 °C", "RPBE": "none", "agreement": "The functionals disagree on whether there is one.", "rev-vdW-DF2, if every adsorbate crowds every other": "none", "what the precursor's own deposition leaves of each window if its carbon can also become graphite with no barrier": {"rev-vdW-DF2": "none", "r²SCAN+rVV10": "none", "optB88-vdW": "none"}, "caveat": "Within rev-vdW-DF2's window, a long dose of the precursor by itself favours solid C. It might go on decomposing on that solid, which the model can't show, so a real window may end far lower.", "solids_within_a_cycle": "At 375 °C rev-vdW-DF2 favours solid C after Ru(EtCp)2, by 0.63 eV an atom; and RuO2 after N2O, by 0.05 eV an atom. The model keeps such atoms on top, for another dose to remove, so a real film may be less pure, or that solid.", "self-limited growth, without the window's other conditions": {"rev-vdW-DF2": "300 to 400 °C", "r²SCAN+rVV10": "325 to 400 °C", "optB88-vdW": "300 to 400 °C", "RPBE": "none"}}}